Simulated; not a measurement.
{"formula": "Sr(IO3)2", "space_group": "P-1", "property": "relaxed structure and formation energy", "method": {"name": "r²SCAN", "program": "our DFT code", "known_error": "On oxides and halides in our tests, it missed measured formation enthalpies by 0.07 eV per atom and volumes by 1% on average. Its competing phases and elements may have used any of our builds. Put on one zero, their energies agreed within 0.13 meV per atom in nine of ten, but about one magnetic run in fifty ended in another state."}, "notes": ["A learned potential took the relaxation's first steps, and DFT finished it. No distortion of lower symmetry was looked for, except any that an order of spins or orbitals brings, so the crystal may be unstable against one.", "The values with spin–orbit coupling rest on a further run, with no atom moved. All the others leave it out. In our tests on six compounds, our DFT code and VASP differed by 0.01 eV per atom on average in the coupling's effect on the formation energy.", "The hull is built from a list of measured and predicted phases of these elements, in the same method. Most of those were relaxed by a learned potential and then loosely by DFT, which in a few left the potential's cell as it was.", "A label such as Sr1 counts that element's sites, in the structure's order.", "The formation energy is relative to fcc Sr (ferromagnetic in r²SCAN, unlike the real metal; the moments lower that metal by about 8 meV per Sr atom), solid I₂ and O₂ molecules.", "The gap in r²SCAN is typically 20 to 30% too narrow, by our tests."], "structure": {"cell": {"a": 7.048, "b": 7.079, "c": 13.125, "alpha": 83.95, "beta": 84.55, "gamma": 63.27}, "sites": [["Sr", "2i", 0.0132, 0.1344, 0.1351], ["Sr", "2i", 0.0489, 0.6861, 0.3731], ["I", "2i", 0.3138, 0.4868, 0.1151], ["I", "2i", 0.3129, 0.1694, 0.8644], ["I", "2i", 0.3328, 0.6104, 0.6169], ["I", "2i", 0.3372, 0.045, 0.3778], ["O", "2i", 0.0646, 0.4684, 0.1425], ["O", "2i", 0.0947, 0.0554, 0.3326], ["O", "2i", 0.1495, 0.5331, 0.5665], ["O", "2i", 0.1786, 0.0511, 0.9539], ["O", "2i", 0.236, 0.1099, 0.7485], ["O", "2i", 0.2364, 0.7293, 0.1772], ["O", "2i", 0.2615, 0.06, 0.5136], ["O", "2i", 0.2812, 0.5708, 0.9798], ["O", "2i", 0.2945, 0.5699, 0.7537], ["O", "2i", 0.3129, 0.3099, 0.3419], ["O", "2i", 0.4196, 0.0469, 0.1367], ["O", "2i", 0.4238, 0.6332, 0.4058]], "relaxed_in": "r²SCAN", "before_relaxation": {"source": "a measured one from the Crystallography Open Database", "space_group": "P-1", "cell": {"a": 7.024, "b": 7.064, "c": 13.1, "alpha": 84.26, "beta": 84.72, "gamma": 63.54}, "sites": [["Sr", "2i", 0.0131, 0.1337, 0.1355], ["Sr", "2i", 0.0483, 0.6853, 0.373], ["I", "2i", 0.3143, 0.4861, 0.1142], ["I", "2i", 0.3149, 0.1679, 0.8639], ["I", "2i", 0.3334, 0.6107, 0.6175], ["I", "2i", 0.337, 0.0449, 0.3786], ["O", "2i", 0.0663, 0.4681, 0.1437], ["O", "2i", 0.0961, 0.0527, 0.3331], ["O", "2i", 0.15, 0.5349, 0.5669], ["O", "2i", 0.1799, 0.0528, 0.9542], ["O", "2i", 0.2339, 0.1054, 0.7488], ["O", "2i", 0.2398, 0.7292, 0.1762], ["O", "2i", 0.263, 0.0575, 0.5136], ["O", "2i", 0.2834, 0.5644, 0.9797], ["O", "2i", 0.2942, 0.5715, 0.7531], ["O", "2i", 0.3144, 0.3086, 0.3437], ["O", "2i", 0.4192, 0.0471, 0.1376], ["O", "2i", 0.4244, 0.6319, 0.405]]}}, "values": {"formation_energy_eV_per_atom": -1.135, "energy_above_hull_meV_per_atom": 0, "cohesive_energy_eV_per_atom": 3.51, "band_gap_eV": 4.05, "gap_is_direct": false, "least_direct_gap_eV": 4.14, "density_g_per_cm3": 5.0, "volume_Å3_per_atom": 16.13, "magnetic_order": "none", "formation_energy_with_spin_orbit_eV_per_atom": -1.121, "band_gap_with_spin_orbit_eV": 3.99, "least_direct_gap_with_spin_orbit_eV": 4.09, "dimensions_of_bonding": 3, "is_polar": false, "nearest_neighbours_Å": {"I–O": 1.8, "Sr–O": 2.49}, "neighbours": {"Sr1": "9 O (8 at 2.55 to 2.68 and 1 at 3.17 Å)", "Sr2": "8 O at 2.49 to 2.83 Å [1 more O at 3.51 Å]", "I1, I2, I3 and I4": "3 O at 1.80 to 1.83 Å [IO₃ trigonal pyramid]", "O1, O7, O8, O9, O10, O11 and O12": "1 I at 1.80 to 1.83 Å and 1 Sr at 2.52 to 2.68 Å", "O2, O3, O4 and O6": "1 I at 1.81 to 1.83 Å and 2 Sr at 2.54 to 2.83 Å", "O5": "1 I at 1.81 Å and 2 Sr at 2.49 and 3.17 Å"}, "lowest_mixture_of_other_formulas": [{"formula": "I2O5", "space_group": "P2_1/c", "share_of_atoms": 0.56, "formation_energy_eV_per_atom": -0.221, "structure_is_from": "the Materials Project"}, {"formula": "Sr5I2O12", "space_group": "Pnma", "share_of_atoms": 0.422, "formation_energy_eV_per_atom": -2.079, "structure_is_by_analogy": true}, {"formula": "I2", "share_of_atoms": 0.018}], "energy_above_that_mixture_meV_per_atom": -133}, "measured": ["Measured at 296 K: a = 7.024 Å, b = 7.064 Å, c = 13.100 Å, α = 84.26°, β = 84.72° and γ = 63.54° (Gai et al., Chemistry of Materials, 2020; COD 4003587). The relaxed volume is 0.5% larger. In the measured cell, the relaxed fractional coordinates put every atom within 0.05 Å of its measured place.", "Measured: density 5.045 g/cm³ (288 K).", "Measured: formation enthalpy -1019 kJ/mol (298 K).", "Measured: formation enthalpy -1019.2 kJ/mol, or -1.1737 eV/atom (298 K).", "Measured: formation enthalpy -1019.2 kJ/mol (298 K).", "Measured: volume 16.06 Å³/atom (296 K, diffraction)."], "notes_on_the_results": {"notes": ["Through its 9 O, Sr1 shares a face with 1 Sr, edges with 1 Sr and 1 I, and corners with 7 I. Through its 8 O, Sr2 shares a face with 1 Sr, an edge with 1 Sr, and corners with 8 I. Through their 3 O, I1, I3 and I4 each share corners with 4 Sr. Through its 3 O, I2 shares an edge with 1 Sr, and corners with 3 Sr.", "Another structure of this formula, one from the Materials Project in space group C2/c, lies 8 meV per atom above the crystal.", "The relaxed crystal is itself among the listed phases, and the Materials Project or the COD lists a sample in its space group.", "No moments survive from a start with parallel spins.", "The band gap is indirect, from a point near k = (0.17, 0.17, 0.5) to a point near k = (0.58, 0.17, 0.14). The least direct gap lies at a point near k = (0.46, 0.2, 0.09). Here k is in the reciprocal axes of the conventional cell."]}, "run_times": {"relaxation_and_ground_state": ["The learned potential PET-MAD, first guess at the structure, which DFT may not use (36 atoms): 18 s on 4 vCPUs (AMD EPYC).", "Our DFT code, r²SCAN single point, 2 runs (36 atoms): 16 s (24 k-points, spin-polarised) and 27 s (80 k-points) on 16 vCPUs (AMD EPYC).", "Our DFT code, r²SCAN single point (36 atoms, 12 k-points): 18 s on 4 vCPUs (AMD EPYC).", "Our DFT code, r²SCAN relaxation (36 atoms, 24 k-points, 7 steps): 22 s on 16 vCPUs (AMD EPYC).", "Our DFT code, r²SCAN single point with band energies, 3 runs (36 atoms, 18 k-points): from 22 s (bands at 39 k-points) to 34 s (bands at 90 k-points) on 16 vCPUs (AMD EPYC), summing to 79 s.", "Our DFT code, r²SCAN+SOC single point with band energies (36 atoms, 12 k-points, bands at 17 k-points): 49 s on 16 vCPUs (AMD EPYC).", "Together these used 54 vCPU-minutes."]}}